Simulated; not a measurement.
{"formula": "BaMgBr4", "space_group": "I4_1/a", "property": "effective masses", "method": {"name": "r²SCAN+rVV10 without spin–orbit coupling or phonons, as the bare bands' conductivity masses, averaged over each edge's carriers at 300 K", "program": "The DFT code and BoltzTraP2 26.3.1", "known_error": "We have no test on bands as narrow as its holes', whose masses depend strongly on the functional, and whose real carriers often hop as small polarons, while in our tests the electrons' masses of 12 semiconductors were 8% off HSE06's."}, "notes": ["A carrier's mass is the harmonic mean over directions.", "The distance to the next band is the least at one k-point, among the states within 0.1 eV of the edge.", "Spin–orbit coupling splits a degenerate valence top, and can make the holes' density-of-states mass lighter.", "The remaining notes are on the crystal's structure and ground state.", "The gap of a halide in r²SCAN+rVV10 is typically 25 to 35% too narrow, by our tests."], "values": {"electron_mass_mₑ": 0.34, "electron_masses_by_direction_mₑ": {"in the ab plane": 0.33, "along c": 0.37}, "electron_density_of_states_mass_mₑ": 0.34, "effective_density_of_conduction_states_at_300_K_per_cm3": 4.9e+18, "conduction_bottom_at": "Γ", "distance_to_the_next_conduction_band_eV": 0.64, "hole_mass_mₑ": 3.2, "hole_masses_by_direction_mₑ": {"in the ab plane": 2.2, "along c": 42}, "hole_density_of_states_mass_mₑ": 6.5, "effective_density_of_valence_states_at_300_K_per_cm3": 4.2e+20, "valence_top_at": "Γ", "distance_to_the_next_valence_band_eV": 0.0}, "structure": {"origin_choice": 2, "cell": {"a": 7.133, "c": 15.659}, "sites": [["Ba", "4a", 0, 0.25, 0.125], ["Mg", "4b", 0, 0.25, 0.625], ["Br", "16f", 0.1588, 0.0045, 0.2909]], "relaxed_in": "r²SCAN+rVV10", "starting_structure": "a calculated one from the Alexandria database"}, "ground_state": {"method": "r²SCAN+rVV10", "program": "dft", "energy_above_hull_meV_per_atom": 49, "magnetic_order": "none"}, "notes_on_the_results": {"notes": ["Two bands meet at the valence top, to within 5 meV."]}, "run_times": {"this_property": ["r²SCAN+rVV10 single point with band energies (12 atoms, 32 k-points, bands at 24 k-points): 12 s on 4 vCPUs (Intel Xeon).", "r²SCAN+rVV10 single point with band energies, 5 runs (12 atoms, 32 k-points): from 9 s (bands at 49 k-points) to 17 s (bands at 320 k-points) on 16 vCPUs (Intel Xeon), summing to 63 s.", "BoltzTraP2, band interpolation and Boltzmann transport (12 atoms, 7 bands, 355 irreducible k-points): 12 s on 4 vCPUs (Intel Xeon).", "Together these used 18 vCPU-minutes."]}}